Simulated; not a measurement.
{"material": "amorphous SiO₂/largely crystalline HfO₂ with an oxide layer of 75% Dy and 25% B", "family": "dipole layers between amorphous silica and largely crystalline hafnia", "design": {"dopant": "Dy", "codopant": "B", "share": 25}, "added_cations_1e14_per_cm2": {"B": 1.81, "Dy": 5.44}, "method": "Learned potentials made this structure. NEP89 quenched the two films, and PET-MAD relaxed them, and then, with every mass set to 25 u, melted the middle of the stack at 5000 K, held it at 3200 K for 4.5 ps, cooled it to 1400 K in 9 ps and then to 100 K, and relaxed it. r²SCAN in our DFT code at 500 eV (PAW, Γ point, dipole correction) then relaxed it for up to 12 steps, towards 0.12 eV/Å. Atoms tagged 0 stayed where the potentials put them, and those tagged 2 moved as one body. The undoped stacks' and crystalline oxides' values were calculated beforehand in our DFT code, with the same PAW files. A threshold shift is the vacuum step of a blank, which is the same stack with a layer of HfO₂, less this stack's. The learned potential is poor for open 4f shells, so it melted Y in place of Dy, and only the DFT relaxation tells the two apart. There Dy is trivalent, with its 4f electrons held in the core, so their levels are left out of the gap.", "check_against_measurements": "This method missed its check: for six elements, differences between mean shifts were 0.32 V off, where 0.25 was allowed and predicting no change gives 0.44. That supports a large change's direction, and not its size. The other quantities are unchecked. No measured shift was compared for B. Measured with Dy alone, in other stacks: about −0.25 V from a 1 nm cap, of which an unknown share reached the interface (Van Elshocht et al., Journal of Vacuum Science and Technology B 27, 209, 2009).", "limits": "There is no silicon channel, gate metal or fixed charge, and the layer was put at the interface by hand. The potentials have no explicit long-range electrostatics. PET-MAD's energies favour large dipoles more than r²SCAN's do, so it probably exaggerates differences between layers. The slab's free faces can set its gap. The melt's height is fixed by an assumed volume for each oxide, which the added thickness mostly repeats.", "note": "This is one small glass. Its step scatters from glass to glass by 0.6 to 1.2 V, depending on the layer, so only the mean of many is a prediction. A state's shares are as our DFT code divides it among the atoms, and another division would give other shares.", "caution": "Some of these results are doubtful; see the notes after them.", "zero_of_the_shifts": "The blank only adds HfO₂ to HfO₂, which should shift nothing, yet its vacuum step lies 0.26 ± 0.05 V from that of the stack with no layer, for an unknown cause. So the zero of these shifts is unsure by about that much, and those from the blank were mostly more negative than the measured ones. This layer's mean shift is negative from the blank and positive from the stack with no layer, so the calculation doesn't show which way it moves a threshold.", "threshold_shift_of_all_cells_V": {"mean": -0.259, "standard_error": 0.069, "cells": 128, "mean_from_the_stack_with_no_layer": 0.006}, "r2SCAN": {"vacuum_step_hafnia_less_silica_eV": -0.245, "slab_gap_eV": 4.214, "highest_filled_state_shares": {"Si": 0.01, "O": 0.95, "Hf": 0.03, "Dy": 0.02, "B": 0.0}, "lowest_empty_state_shares": {"Si": 0.17, "O": 0.66, "Hf": 0.02, "Dy": 0.15, "B": 0.01}, "threshold_shift_V": -1.148, "largest_force_left_eV_per_angstrom": 0.622, "dopants": {"B": {"effective_coordination_number": 2.98, "oxygen_bond_angstrom": 1.366, "share_of_its_oxygens_on_Si": 0.33, "share_of_its_oxygens_on_Hf": 0.5}, "Dy": {"effective_coordination_number": 5.08, "oxygen_bond_angstrom": 2.251, "share_of_its_oxygens_on_Si": 0.74, "share_of_its_oxygens_on_Hf": 0.39}}, "Si_O_Si_bridges": 40, "oxygens_on_one_Si": 17, "O_O_bonds": 0}, "structure_from_the_learned_potentials": {"cell_angstrom": [10.5, 10.5, 29.0], "elements": "Si O O O O O O O O O Si Si O Si O O O O O Si O O Si Si Si O O Si O O O O O Si Si Si Si O O O Si O Si O O Si O Si O O O O O O O Si Si O O Si O Si Si O O Si O O O O O Si Hf Hf O Hf Hf O O O Hf O Hf O O O O O O O O O O O Hf Hf O O O O O O O O O O O Hf O O O Hf O Hf Hf O Hf O O Hf O Hf Hf O O Hf O O Hf O O Hf Hf O Hf O O O Hf O Hf O O Hf Dy O Dy O O O O O Dy Dy O O O O O O B Dy Dy B", "tags": "01001000000011111010000110011010001111010101011010101011001001100001111011121212221222222221112211222112122112121211121212221112211121211112122111111111111111111111", "positions_angstrom": [[1.001, 0.464, 6.437], [0.798, 9.113, 10.217], [0.733, 9.462, 5.81], [10.414, 1.648, 6.095], [4.44, 9.217, 13.508], [9.079, 9.995, 8.774], [3.467, 5.588, 7.649], [7.79, 6.24, 5.449], [2.524, 7.428, 5.824], [0.857, 7.606, 7.762], [3.625, 1.691, 6.9], [9.263, 5.832, 6.031], [0.91, 2.779, 14.823], [3.932, 9.814, 12.044], [6.204, 2.911, 12.411], [7.878, 2.442, 10.445], [3.436, 8.063, 11.61], [1.061, 4.887, 7.998], [0.18, 0.856, 10.596], [0.24, 6.236, 8.391], [2.949, 3.075, 7.387], [9.174, 3.035, 8.128], [0.988, 7.881, 6.159], [0.906, 10.203, 11.527], [2.876, 4.397, 11.263], [4.939, 6.402, 5.5], [7.831, 2.153, 6.071], [10.406, 6.864, 15.232], [10.464, 6.404, 9.959], [4.55, 7.909, 7.581], [4.934, 1.993, 10.241], [6.599, 3.22, 8.128], [0.977, 0.293, 8.042], [2.572, 4.368, 8.261], [1.304, 1.57, 15.773], [0.077, 10.323, 9.29], [9.018, 5.969, 10.666], [7.532, 9.428, 10.728], [10.41, 6.859, 5.439], [2.415, 10.466, 11.964], [3.802, 6.824, 6.616], [1.63, 9.538, 17.916], [9.294, 2.764, 6.505], [8.264, 4.828, 9.83], [5.089, 1.95, 6.233], [4.657, 6.964, 11.27], [2.576, 3.845, 9.773], [7.906, 3.385, 9.106], [3.613, 3.264, 12.134], [3.947, 0.714, 8.134], [4.639, 0.876, 12.666], [9.305, 6.053, 7.656], [7.952, 7.168, 10.747], [6.349, 5.993, 7.611], [0.166, 9.421, 12.704], [4.845, 2.254, 11.84], [7.565, 9.588, 9.104], [6.233, 4.165, 5.674], [9.609, 6.001, 12.165], [6.339, 5.727, 6.004], [6.504, 0.295, 8.879], [4.98, 0.592, 9.411], [7.792, 2.528, 12.116], [2.498, 0.951, 5.989], [7.126, 8.416, 8.086], [6.422, 2.822, 6.541], [9.533, 4.225, 5.779], [8.551, 3.816, 12.747], [5.497, 7.258, 9.893], [5.531, 6.672, 12.599], [4.587, 9.963, 10.512], [5.906, 7.376, 8.316], [1.678, 2.966, 19.388], [8.723, 2.86, 19.322], [6.589, 6.966, 15.226], [8.769, 7.065, 23.132], [5.228, 7.953, 19.438], [1.766, 8.319, 21.548], [3.296, 6.995, 18.972], [1.769, 0.344, 21.743], [3.518, 9.731, 22.032], [5.268, 8.319, 21.55], [7.029, 0.164, 18.204], [0.021, 5.915, 23.556], [3.518, 3.108, 23.503], [8.768, 5.592, 21.746], [0.018, 8.355, 23.505], [5.267, 3.068, 21.547], [7.014, 3.107, 23.502], [7.018, 8.357, 23.508], [3.52, 0.668, 23.556], [0.139, 6.993, 19.464], [3.499, 4.094, 19.922], [5.227, 0.86, 17.599], [3.519, 4.48, 22.032], [0.018, 9.73, 22.034], [6.173, 8.603, 17.802], [0.62, 6.557, 16.627], [0.019, 3.106, 23.501], [7.017, 0.668, 23.561], [1.769, 3.07, 21.547], [1.014, 6.865, 14.038], [7.092, 6.87, 20.017], [3.519, 5.917, 23.559], [7.02, 4.441, 19.82], [8.768, 8.319, 21.55], [5.27, 0.343, 21.742], [10.327, 5.451, 18.103], [8.786, 9.363, 17.882], [5.267, 5.594, 21.743], [2.893, 1.058, 15.646], [7.018, 9.73, 22.036], [9.362, 5.641, 14.844], [1.77, 7.064, 23.13], [3.257, 0.224, 17.546], [10.479, 4.245, 19.924], [8.825, 8.049, 19.473], [8.767, 0.343, 21.747], [10.487, 1.713, 19.548], [5.269, 1.815, 23.13], [5.53, 5.983, 18.659], [8.768, 1.815, 23.132], [5.268, 7.065, 23.132], [7.017, 5.918, 23.556], [3.254, 1.554, 19.243], [1.803, 8.252, 19.453], [7.177, 9.975, 15.651], [0.019, 0.667, 23.557], [1.77, 1.816, 23.13], [6.867, 1.793, 19.505], [8.648, 1.349, 17.837], [4.985, 2.616, 19.33], [7.017, 4.48, 22.032], [10.444, 9.512, 19.869], [0.019, 4.48, 22.031], [1.579, 4.946, 12.034], [9.034, 4.02, 17.794], [7.983, 8.363, 12.827], [7.669, 8.05, 16.481], [1.771, 5.594, 21.74], [10.374, 0.279, 18.086], [3.514, 8.358, 23.502], [8.768, 3.069, 21.548], [3.658, 5.214, 17.861], [9.041, 10.133, 14.156], [3.642, 9.366, 19.786], [5.06, 0.258, 14.952], [7.043, 9.517, 19.923], [1.41, 1.716, 17.462], [4.085, 9.313, 16.243], [1.712, 4.46, 18.003], [3.802, 5.652, 10.907], [7.598, 6.207, 13.424], [0.037, 4.292, 13.571], [4.783, 3.586, 17.685], [8.586, 6.788, 17.837], [8.252, 1.193, 12.885], [0.115, 0.418, 15.789], [9.401, 8.169, 15.292], [3.69, 5.925, 16.086], [6.625, 5.697, 19.432], [4.46, 7.474, 14.955], [1.138, 7.239, 11.964], [7.835, 8.354, 11.494]]}, "structure_after_r2SCAN": {"cell_angstrom": [10.5, 10.5, 29.0], "elements": "Si O O O O O O O O O Si Si O Si O O O O O Si O O Si Si Si O O Si O O O O O Si Si Si Si O O O Si O Si O O Si O Si O O O O O O O Si Si O O Si O Si Si O O Si O O O O O Si Hf Hf O Hf Hf O O O Hf O Hf O O O O O O O O O O O Hf Hf O O O O O O O O O O O Hf O O O Hf O Hf Hf O Hf O O Hf O Hf Hf O O Hf O O Hf O O Hf Hf O Hf O O O Hf O Hf O O Hf Dy O Dy O O O O O Dy Dy O O O O O O B Dy Dy B", "tags": "01001000000011111010000110011010001111010101011010101011001001100001111011121212221222222221112211222112122112121211121212221112211121211112122111111111111111111111", "positions_angstrom": [[1.001, 0.464, 6.437], [0.802, 9.092, 10.14], [0.733, 9.462, 5.81], [10.414, 1.648, 6.095], [4.489, 9.08, 13.31], [9.079, 9.995, 8.774], [3.467, 5.588, 7.649], [7.79, 6.24, 5.449], [2.524, 7.428, 5.824], [0.857, 7.606, 7.762], [3.625, 1.691, 6.9], [9.263, 5.832, 6.031], [0.848, 2.432, 14.372], [3.882, 9.757, 11.946], [6.159, 2.895, 12.369], [7.847, 2.432, 10.42], [3.344, 8.044, 11.463], [1.061, 4.887, 7.998], [0.168, 0.832, 10.581], [0.24, 6.236, 8.391], [2.949, 3.075, 7.387], [9.174, 3.035, 8.128], [0.988, 7.881, 6.159], [0.85, 10.139, 11.487], [2.774, 4.368, 11.209], [4.939, 6.402, 5.5], [7.831, 2.153, 6.071], [10.615, 6.914, 15.225], [10.499, 6.372, 9.968], [4.55, 7.909, 7.581], [4.91, 1.99, 10.213], [6.599, 3.22, 8.128], [0.977, 0.293, 8.042], [2.572, 4.368, 8.261], [1.174, 1.249, 15.388], [0.076, 10.313, 9.271], [9.058, 5.948, 10.662], [7.499, 9.381, 10.716], [10.41, 6.859, 5.439], [2.345, 10.369, 11.967], [3.802, 6.824, 6.616], [1.334, 9.332, 17.438], [9.294, 2.764, 6.505], [8.291, 4.803, 9.845], [5.089, 1.95, 6.233], [4.506, 6.913, 11.129], [2.493, 3.737, 9.745], [7.906, 3.385, 9.106], [3.616, 3.322, 12.089], [3.947, 0.714, 8.134], [4.536, 0.856, 12.586], [9.305, 6.053, 7.656], [7.999, 7.146, 10.613], [6.349, 5.993, 7.611], [0.02, 9.294, 12.552], [4.792, 2.247, 11.809], [7.565, 9.588, 9.104], [6.233, 4.165, 5.674], [9.559, 5.98, 12.193], [6.339, 5.727, 6.004], [6.504, 0.295, 8.879], [4.978, 0.59, 9.393], [7.738, 2.494, 12.08], [2.498, 0.951, 5.989], [7.126, 8.416, 8.086], [6.422, 2.822, 6.541], [9.533, 4.225, 5.779], [8.459, 3.794, 12.741], [5.481, 7.224, 9.867], [5.364, 6.457, 12.408], [4.547, 9.937, 10.439], [5.906, 7.376, 8.316], [1.409, 2.707, 18.829], [8.451, 2.58, 18.767], [6.438, 6.589, 14.92], [8.455, 6.769, 22.556], [4.942, 7.659, 18.884], [1.452, 8.023, 20.972], [3.043, 6.688, 18.546], [1.455, 0.048, 21.166], [3.204, 9.435, 21.455], [4.954, 8.023, 20.974], [6.798, -0.109, 17.699], [-0.293, 5.619, 22.98], [3.204, 2.812, 22.927], [8.454, 5.296, 21.17], [-0.296, 8.059, 22.928], [4.953, 2.772, 20.97], [6.7, 2.811, 22.926], [6.704, 8.061, 22.931], [3.206, 0.372, 22.98], [-0.263, 6.589, 19.078], [3.192, 3.855, 19.334], [5.011, 0.637, 17.116], [3.204, 4.184, 21.455], [-0.296, 9.434, 21.458], [5.989, 8.27, 17.276], [0.697, 6.856, 16.738], [-0.295, 2.81, 22.925], [6.703, 0.372, 22.985], [1.455, 2.774, 20.97], [1.21, 7.044, 14.036], [6.786, 6.528, 19.46], [3.205, 5.621, 22.983], [6.625, 4.117, 19.223], [8.453, 8.023, 20.974], [4.956, 0.047, 21.166], [10.018, 5.152, 17.518], [8.539, 9.096, 17.424], [4.953, 5.298, 21.167], [2.712, 0.703, 15.306], [6.704, 9.434, 21.46], [9.903, 5.409, 15.174], [1.456, 6.768, 22.554], [3.049, -0.145, 17.324], [10.162, 3.941, 19.308], [8.509, 7.725, 18.971], [8.453, 0.047, 21.171], [10.212, 1.426, 19.076], [4.955, 1.519, 22.554], [5.251, 5.715, 18.014], [8.454, 1.519, 22.555], [4.954, 6.769, 22.556], [6.703, 5.622, 22.98], [3.038, 1.329, 18.816], [1.367, 7.789, 18.741], [6.991, 9.777, 15.33], [-0.295, 0.371, 22.981], [1.455, 1.52, 22.554], [6.619, 1.505, 18.996], [8.399, 1.08, 17.304], [4.769, 2.396, 18.775], [6.703, 4.184, 21.455], [10.161, 9.156, 19.32], [-0.295, 4.184, 21.455], [1.501, 4.896, 12.026], [8.682, 3.747, 17.231], [7.755, 8.152, 12.749], [7.508, 7.814, 16.026], [1.457, 5.298, 21.164], [10.118, 0.008, 17.643], [3.2, 8.062, 22.926], [8.453, 2.773, 20.972], [3.36, 4.946, 17.33], [8.846, 9.974, 13.944], [3.448, 9.142, 19.108], [4.875, 0.126, 14.812], [6.732, 9.208, 19.38], [1.164, 1.486, 17.043], [3.872, 9.002, 15.987], [1.401, 4.203, 17.398], [3.554, 5.689, 10.697], [7.322, 5.929, 13.137], [0.006, 4.145, 13.524], [4.47, 3.319, 17.109], [8.354, 6.503, 17.313], [8.181, 1.142, 12.776], [-0.072, 0.164, 15.384], [9.349, 7.933, 15.006], [3.346, 5.651, 15.546], [6.291, 5.394, 18.836], [4.307, 7.287, 14.737], [1.129, 7.226, 11.963], [7.754, 8.253, 11.422]]}, "notes_on_the_results": {"known_limit": "Where our DFT code holds a lanthanide's 4f shell in the core, it uses pslibrary's PAW files with an added f projector. That projector was set by agreement with VASP, so a repeat in VASP isn't wholly independent. "}, "run_times": ["melt and quench of 2 cells with the learned potential PET-MAD, 64 runs (164 atoms): 3,274 to 5,510 s each on 4 vCPUs (AMD EPYC).", "r²SCAN relaxation in our DFT code, 128 runs (164 atoms): 138 to 979 s each on 16 vCPUs (AMD EPYC, Intel Xeon).", "HSE06 single point in our DFT code, 4 runs (164 atoms): 504 to 807 s each on 16 vCPUs (AMD EPYC)."]}